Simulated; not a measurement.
{"series": "Guests put into the same voids of amorphous TiSi, in which only the guest changes", "guest": "Sn", "host": "amorphous TiSi", "what": "One extra Sn atom, put in turn into each cell's roomiest void and the roomiest that lies 4.5 Å or more from that, and the lowest way that was found out of the place in which it comes to rest. That can be the site of a host atom, which it has pushed away. These are single hops, often uphill or with neighbours moving too, and not a path across the film.", "method": "Plane-wave PAW DFT in our DFT code, in neutral cells at the host's own lattice, with a Gaussian smearing of 0.1 eV and no vibrational terms. r²SCAN relaxed the atoms to about 0.025 eV/Å, and ran climbing-image elastic bands to 0.06, at the one k-point (¼, ¼, ¼) and without the program's default test that a top has only one unstable direction. Its energies are single points with a search for lower electronic states, on a shifted 2×2×2 mesh, with a smooth cutoff centred on 510 eV, and are extrapolated to no smearing. PBEsol and RPBE have the same structures, scaled to the host's volume in that functional, with no relaxation or search of their own, so a very low barrier can come out negative. They start from r²SCAN's state, or for a foreign guest from V to Ni afresh, with a moment on it.", "search": "The learned potential PET-MAD-S 1.6 let the guest fall, up to six times, to any lower state that it found within 2 Å or behind a barrier under 0.3 eV. It then pulled it in up to 16 directions until it rested in a well 2 Å or more away, and relaxed up to six of those paths. r²SCAN ran up to four of the lowest. From r²SCAN's start, another learned potential then made bands to up to 32 points around the guest, and r²SCAN ran up to three of the lowest. Where r²SCAN met a lower start, both searches proposed again from there, for up to six rounds in all. r²SCAN's lowest band from the last start that moves the guest 1.8 Å or more is given, with any that ends in a well preferred. In 1 of the voids a like guest's result pointed to a much lower path or site, so its path, or its whole structure with this guest in its place, was tried too, with more rounds from any lower start. ", "definitions": "The solution energy is the cell's with the guest, less the host's and that of an atom of the guest's element. Where the host relaxed to a lower state once the guest was taken out, that state is the reference (host_settled_by_eV). The barrier is the path's top over its start, and the top over the element is the sum of those two. Any settling of the glass along the path counts in its top and end. An element's reference is its crystal, relaxed in each functional: white (β) Sn. A rate is (kT/h) exp(−barrier/kT), with that prefactor assumed, for a guest that is already at the start. It ignores the hop back, and so is no rate of diffusion. Neighbours lie within 0.45 Å of the sum of the two covalent radii. Charges and volumes are Bader's, and are null where the program warned of unstable basins at or beside the guest, and for Be, whose charges proved erratic. Moments are Hirshfeld's, and in a host that is otherwise no magnet a small one on the cell alone may be an artefact. atoms_near lists those within 3.6 Å of the guest, by their x, y and z from it in Å. band is at the one k-point, and gives each image's distance of the guest from its start in Å, and its energy in eV. Of the other bands, an unfinished one was usually stopped as too high, so its top is no saddle, and one to no well ends under 0.05 eV below its top. band's_warnings are the program's own codes. estimated_change_at_a_relaxed_volume_eV comes from the pressures and the bulk modulus, and isn't included in any value.", "lab_check": "This missed its check. It rests on three loose measurements of Cu's activation energy, with a mark of 25% on average. The last probably includes the energy of solution, and our mean top over the element is 58% under it. We found no value that we could use for amorphous Ta–N, Ta–Si–N, Ti–Si–N, W–N or a carbide. In 32 scored cases in metallic glasses the same barrier was on average 53% off, and too low in all. So these single hops' barriers and rates shouldn't be taken for those of long-range diffusion. No solution energy was checked.", "known_errors": "Sites differ, so in nitrides and carbides a case's mean solution energy has a standard error of about 0.24 eV (34% of its typical size), and its mean barrier one of 0.23 eV (18%). In other hosts those are 0.16 eV (26%) and 0.18 eV (16%). A missed path leaves a barrier too high, and a missed site leaves a solution energy too high and usually its barrier too low. A settling of the glass that no run exposed counts as binding, and leaves a solution energy too low. The later rounds of the search lowered the first round's top by over 0.1 eV in 161 of 791 voids. In 5% of hops the motion across the top is chiefly the host's, so the barrier of the guest's own step may differ. In 15 cases, a search twice as hard from another seed moved 90 solution energies by a mean of 0.24 eV (31% of their mean size): 22 down and 14 up by over 0.1 eV, and at worst by 2.0. It moved 88 barriers by a mean of 0.29 eV (22% of their mean size): 22 down and 24 up by over 0.1 eV, and at worst by 2.5. It moved those 15 cases' mean barriers by a mean of 0.16 eV (12% of their mean size). Going from the one k-point to the mesh moved 1309 barriers of voids and vacancies by a mean of 0.05 eV (5% of their mean size), and a 3×3×3 mesh then moved 16 voids' barriers by a mean of 0.02 eV (1% of their mean size). VASP's r²SCAN, on the same structures, differed from 23 barriers by a mean of 0.005 eV (0.5% of their mean size). The test of a top's order left 13 voids' barriers unchanged, 12 of them in metallic glasses. Three more, in trial cells of nitrides, gave no comparison, as the repeat found a lower start. No larger cell was tried.", "the_host": {"cells": "3 periodic cells with no surface, chosen from four or five for a low energy and no strong Bragg peak, though so small a cell can be partly ordered or demixed. Learned potentials quenched them from the melt (NEP89, under 1 GPa, at about 2, 10 and 30 K/ps). The learned PET-MAD-S 1.6 annealed each briefly and kept whichever of 450 or more local disturbances, swaps of unlike atoms among them, lowered it, and r²SCAN relaxed it to about zero stress. Such a glass can still settle further, and a deposited film can be more porous, less pure or crystalline.", "atoms_in_a_cell": {"Si": 54, "Ti": 54}, "in_r²SCAN_without_spin": {"density_g_cm3": 4.21, "one_cell's_rough_bulk_modulus_GPa": 140, "states_at_the_Fermi_level_per_eV_and_atom": 0.58, "mean_Bader_charges_e": {"Si": -1.16, "Ti": 1.16}}}, "over_the_voids": {"solution_energy_eV": {"count": 6, "mean": {"r²SCAN": 1.08, "PBEsol": 1.1, "RPBE": 1.13}, "r²SCAN's_range": [0.27], "r²SCAN's_standard_error": 0.17, "methods'_agreement_beyond_0.05_eV": {"on_each_member's_sign": {"agree": 6, "disagree": 0}, "on_each_pair's_order": {"agree": 13, "disagree": 0, "too_close_to_tell": 2}}}, "barrier_eV": {"count": 6, "mean": {"r²SCAN": 1.73, "PBEsol": 1.81, "RPBE": 1.58}, "r²SCAN's_range": [0.46, 2.61], "r²SCAN's_standard_error": 0.35, "methods'_agreement_beyond_0.05_eV": {"on_each_member's_sign": {"agree": 6, "disagree": 0}, "on_each_pair's_order": {"agree": 13, "disagree": 2}}}, "top_over_the_element_eV": {"count": 6, "mean": {"r²SCAN": 2.81, "PBEsol": 2.9, "RPBE": 2.72}, "r²SCAN's_range": [1.72, 3.86], "r²SCAN's_standard_error": 0.35, "methods'_agreement_beyond_0.05_eV": {"on_each_member's_sign": {"agree": 6, "disagree": 0}, "on_each_pair's_order": {"agree": 15, "disagree": 0}}}}, "voids": [{"cell": 1, "took_the_site_of_a_host_atom": "Si", "barrier_eV": {"PBEsol": 2.37, "RPBE": 1.88}, "end_over_start_eV": {"PBEsol": 1.08, "RPBE": 0.7}, "log10_of_the_hop's_rate_per_s": {"100 °C": {"r²SCAN": -14.6, "PBEsol": -19.2, "RPBE": -12.5, "spread": 6.7}, "400 °C": {"r²SCAN": -2.1, "PBEsol": -4.6, "RPBE": -0.9, "spread": 3.7}}, "in_r²SCAN": {"start's_distance_from_the_void_Å": 2.0, "at_the_start": {"neighbours": {"Si": {"count": 2, "shortest_Å": 2.61, "mean_Å": 2.62}, "Ti": {"count": 7, "shortest_Å": 2.69, "mean_Å": 2.92}}, "charge_e": -0.68, "volume_Å³": 23.5, "moment_μB": 0.0}, "host_atoms_displaced_over_1_Å_at_the_start": {"Si": 3}, "rise_in_the_cell's_pressure_on_insertion_GPa": 2.36, "estimated_change_at_a_relaxed_volume_eV": {"solution_energy": -0.2, "barrier": -0.43}, "at_the_top": {"neighbours": {"Si": {"count": 3, "shortest_Å": 2.43, "mean_Å": 2.62}, "Ti": {"count": 4, "shortest_Å": 2.65, "mean_Å": 2.98}}, "charge_e": -0.01, "volume_Å³": 22.9, "moment_μB": 0.0, "atoms_near": "Si -0.73 1.60 -1.68; Si -1.66 -0.21 2.04; Ti 1.61 -2.09 0.23; Si -0.47 -2.23 1.61; Ti 1.87 1.97 -1.25; Ti -2.93 0.84 0.12; Si 2.47 -0.45 -1.81; Ti -0.50 3.20 0.12; Si 3.22 0.67 0.43; Si 1.80 2.71 1.18; Ti 0.57 0.46 -3.47; Si -2.89 -1.82 -0.99"}, "moving_most_across_the_top": "the guest", "at_the_end": {"neighbours": {"Si": {"count": 3, "shortest_Å": 2.71, "mean_Å": 2.8}, "Ti": {"count": 5, "shortest_Å": 2.68, "mean_Å": 2.82}}, "charge_e": -0.39, "volume_Å³": 22.8, "moment_μB": 0.0, "cell's_moment_μB": 0.6}, "jump_Å": 4.96, "neighbours_left_behind": 8, "other_atoms_that_moved_over_1_Å": ["Si 3.0", "Ti 2.5", "Si 2.2", "Si 1.3", "Si 1.3", "Ti 1.3", "Ti 1.1"], "band": [[0.0, 0.0], [0.1, 0.63], [0.2, 0.33], [0.2, 0.47], [0.7, 0.96], [1.8, 1.84], [1.6, 1.75], [2.1, 1.05], [3.3, 2.02], [4.4, 0.89], [5.0, 0.72]], "other_bands'_tops_eV": ["2.12", "2.28 (unfinished)", "2.80 (unfinished)", "5.27 (unfinished)"], "moved_with_spin": false, "rise_in_the_cell's_pressure_from_start_to_top_GPa": 1.84}}, {"cell": 1, "took_the_site_of_a_host_atom": "Si", "solution_energy_eV": {"r²SCAN": 0.27, "PBEsol": 0.56, "RPBE": 0.4}, "barrier_eV": {"r²SCAN": 2.24, "PBEsol": 2.29, "RPBE": 2.02}, "top_over_the_element_eV": {"r²SCAN": 2.51, "PBEsol": 2.85, "RPBE": 2.42}, "end_over_start_eV": {"r²SCAN": 1.72, "PBEsol": 1.68, "RPBE": 1.47}, "log10_of_the_hop's_rate_per_s": {"100 °C": {"r²SCAN": -17.4, "PBEsol": -18.1, "RPBE": -14.4, "spread": 3.7}, "400 °C": {"r²SCAN": -3.6, "PBEsol": -4.0, "RPBE": -2.0, "spread": 2.0}}, "in_r²SCAN": {"start's_distance_from_the_void_Å": 2.1, "at_the_start": {"neighbours": {"Ti": {"count": 8, "shortest_Å": 2.73, "mean_Å": 2.98}}, "charge_e": -0.86, "volume_Å³": 26.3, "moment_μB": 0.0, "atoms_near": "Ti 0.12 2.13 1.70; Ti 1.19 -0.35 -2.50; Ti -1.83 -0.71 -2.08; Ti -2.61 0.44 1.27; Ti 1.15 -2.76 -0.23; Ti 2.37 1.81 -0.34; Si -0.92 -0.53 2.85; Si 3.04 -0.58 -0.76; Ti 1.81 -0.35 2.61; Si -2.47 -2.19 0.15; Ti -1.94 2.66 -0.65; Si 0.19 -2.50 2.24; Si 0.47 2.21 -2.51; Si 0.38 3.45 -0.50"}, "host_atoms_displaced_over_1_Å_at_the_start": {"Si": 9, "Ti": 1}, "rise_in_the_cell's_pressure_on_insertion_GPa": 2.88, "estimated_change_at_a_relaxed_volume_eV": {"solution_energy": -0.3, "barrier": -0.22}, "at_the_top": {"neighbours": {"Si": {"count": 3, "shortest_Å": 2.54, "mean_Å": 2.72}, "Ti": {"count": 6, "shortest_Å": 2.7, "mean_Å": 2.88}}, "charge_e": -0.54, "volume_Å³": 23.3, "moment_μB": 0.0, "atoms_near": "Si 0.56 -1.59 1.91; Ti 1.85 -1.10 -1.63; Ti -1.67 2.08 0.48; Si 1.46 1.55 -1.73; Ti -1.32 -1.34 -2.08; Si 0.83 2.72 0.33; Ti 0.75 1.21 2.53; Ti -1.85 -0.12 2.30; Ti 2.94 1.12 0.56; Si -2.02 1.30 -2.29; Si -1.86 -2.86 0.98"}, "moving_most_across_the_top": "Si, 2.5 Å from the guest", "at_the_end": {"neighbours": {"Si": {"count": 2, "shortest_Å": 2.71, "mean_Å": 2.75}, "Ti": {"count": 6, "shortest_Å": 2.68, "mean_Å": 2.97}}, "charge_e": -0.37, "volume_Å³": 23.2, "moment_μB": 0.0}, "jump_Å": 2.2, "neighbours_left_behind": 4, "other_atoms_that_moved_over_1_Å": ["Si 3.1", "Si 2.3", "Si 2.0", "Ti 1.7", "Ti 1.5", "Si 1.1", "Si 1.1"], "band": [[0.0, 0.0], [0.3, 0.28], [0.6, 0.76], [0.8, 1.61], [1.4, 2.13], [1.6, 1.21], [1.8, 0.67], [2.0, 0.12], [2.0, 0.99], [2.1, 1.7], [2.2, 1.67]], "band's_warnings": ["neb_end_point"], "other_bands'_tops_eV": ["2.52 (unfinished)", "2.83 (unfinished)", "3.04 (unfinished)"], "moved_with_spin": false, "rise_in_the_cell's_pressure_from_start_to_top_GPa": 0.93}}, {"cell": 2, "took_the_site_of_a_host_atom": "Si", "solution_energy_eV": {"r²SCAN": 1.25, "PBEsol": 1.32, "RPBE": 1.38}, "barrier_eV": {"r²SCAN": 2.61, "PBEsol": 2.6, "RPBE": 2.35}, "top_over_the_element_eV": {"r²SCAN": 3.86, "PBEsol": 3.92, "RPBE": 3.74}, "end_over_start_eV": {"r²SCAN": 2.13, "PBEsol": 2.11, "RPBE": 1.97}, "log10_of_the_hop's_rate_per_s": {"100 °C": {"r²SCAN": -22.4, "PBEsol": -22.2, "RPBE": -18.9, "spread": 3.5}, "400 °C": {"r²SCAN": -6.4, "PBEsol": -6.3, "RPBE": -4.5, "spread": 1.9}}, "in_r²SCAN": {"start's_distance_from_the_void_Å": 1.8, "at_the_start": {"neighbours": {"Si": {"count": 2, "shortest_Å": 2.82, "mean_Å": 2.85}, "Ti": {"count": 7, "shortest_Å": 2.67, "mean_Å": 2.91}}, "charge_e": -0.77, "volume_Å³": 24.7, "moment_μB": 0.0, "atoms_near": "Ti -0.46 0.17 -2.62; Ti 1.24 -0.70 2.29; Ti -1.72 1.81 1.31; Si -0.24 2.63 -1.00; Ti -1.00 -2.33 1.26; Si -1.10 -2.21 -1.47; Si 2.93 0.36 0.73; Ti -2.96 -0.51 -0.44; Ti 1.51 -2.27 -1.39; Si 2.08 0.09 -2.41; Ti 1.49 2.64 1.10; Si -0.63 0.70 3.35; Si 1.37 -3.12 1.11"}, "host_atoms_displaced_over_1_Å_at_the_start": {"Si": 2}, "rise_in_the_cell's_pressure_on_insertion_GPa": 2.04, "estimated_change_at_a_relaxed_volume_eV": {"solution_energy": -0.15, "barrier": -0.16}, "at_the_top": {"neighbours": {"Si": {"count": 3, "shortest_Å": 2.72, "mean_Å": 2.77}, "Ti": {"count": 6, "shortest_Å": 2.6, "mean_Å": 2.85}}, "charge_e": -0.52, "volume_Å³": 23.2, "moment_μB": 0.0}, "moving_most_across_the_top": "the guest", "at_the_end": {"neighbours": {"Si": {"count": 2, "shortest_Å": 2.63, "mean_Å": 2.71}, "Ti": {"count": 8, "shortest_Å": 2.67, "mean_Å": 2.92}}, "charge_e": -0.86, "volume_Å³": 24.3, "moment_μB": 0.0}, "jump_Å": 3.09, "neighbours_left_behind": 6, "other_atoms_that_moved_over_1_Å": ["Si 2.3", "Si 1.2"], "band": [[0.0, 0.0], [0.2, 0.19], [0.4, 0.01], [0.4, 0.2], [0.5, 0.55], [0.8, 1.38], [1.8, 2.36], [2.3, 2.57], [2.7, 2.34], [3.0, 2.17], [3.1, 2.08]], "other_bands'_tops_eV": ["4.71 (unfinished)"], "moved_with_spin": false, "rise_in_the_cell's_pressure_from_start_to_top_GPa": 0.91}}, {"cell": 2, "took_the_site_of_a_host_atom": "Ti", "solution_energy_eV": {"r²SCAN": 1.16, "PBEsol": 1.14, "RPBE": 1.26}, "barrier_eV": {"r²SCAN": 0.87, "PBEsol": 0.95, "RPBE": 0.84}, "top_over_the_element_eV": {"PBEsol": 2.1, "RPBE": 2.1}, "end_over_start_eV": {"r²SCAN": 0.82, "PBEsol": 0.87, "RPBE": 0.79}, "log10_of_the_hop's_rate_per_s": {"100 °C": {"r²SCAN": 1.1, "PBEsol": 0.0, "RPBE": 1.6, "spread": 1.6}, "400 °C": {"r²SCAN": 6.6, "PBEsol": 6.0, "RPBE": 6.9, "spread": 0.9}}, "in_r²SCAN": {"start's_distance_from_the_void_Å": 1.8, "at_the_start": {"neighbours": {"Si": {"count": 2, "shortest_Å": 2.71, "mean_Å": 2.77}, "Ti": {"count": 5, "shortest_Å": 2.65, "mean_Å": 2.79}}, "charge_e": -0.49, "volume_Å³": 22.8, "moment_μB": 0.0, "atoms_near": "Ti 2.34 -0.77 0.98; Si -1.22 1.78 1.64; Ti -2.73 0.17 -0.16; Ti 1.36 1.25 -2.11; Si -1.19 0.31 -2.55; Ti -0.72 -0.65 2.69; Ti -0.24 -2.77 0.79; Si -1.62 -1.96 -1.54; Si 0.28 2.97 0.11; Si 1.69 -1.24 -2.31; Si 2.32 -2.69 -0.50"}, "host_atoms_displaced_over_1_Å_at_the_start": {"Si": 2, "Ti": 2}, "rise_in_the_cell's_pressure_on_insertion_GPa": 2.07, "estimated_change_at_a_relaxed_volume_eV": {"solution_energy": -0.15, "barrier": -0.03}, "at_the_top": {"neighbours": {"Si": {"count": 3, "shortest_Å": 2.65, "mean_Å": 2.67}, "Ti": {"count": 5, "shortest_Å": 2.61, "mean_Å": 2.87}}, "charge_e": -0.41, "volume_Å³": 22.1, "moment_μB": 0.0}, "moving_most_across_the_top": "Si, 2.7 Å from the guest", "at_the_end": {"neighbours": {"Si": {"count": 2, "shortest_Å": 2.59, "mean_Å": 2.62}, "Ti": {"count": 6, "shortest_Å": 2.76, "mean_Å": 2.87}}, "charge_e": -0.73, "volume_Å³": 24.5, "moment_μB": 0.0}, "jump_Å": 2.61, "neighbours_left_behind": 4, "other_atoms_that_moved_over_1_Å": ["Si 2.0", "Ti 1.5", "Si 1.5", "Si 1.3", "Ti 1.2"], "band": [[0.0, 0.0], [0.1, 0.02], [0.2, 0.05], [0.3, 0.11], [0.5, 0.21], [0.7, 0.55], [0.9, 0.84], [1.5, 0.74], [2.2, 0.78], [2.5, 0.81], [2.6, 0.74]], "other_bands'_tops_eV": ["1.42", "1.55 (unfinished)", "1.82 (unfinished)", "2.29 (unfinished)"], "moved_with_spin": false, "rise_in_the_cell's_pressure_from_start_to_top_GPa": 0.19}}, {"cell": 3, "solution_energy_eV": {"r²SCAN": 1.27, "PBEsol": 1.27, "RPBE": 1.24}, "barrier_eV": {"r²SCAN": 0.46, "PBEsol": 0.46, "RPBE": 0.46}, "top_over_the_element_eV": {"r²SCAN": 1.72, "PBEsol": 1.73, "RPBE": 1.7}, "end_over_start_eV": {"r²SCAN": -0.49, "PBEsol": -0.49, "RPBE": -0.49}, "log10_of_the_hop's_rate_per_s": {"100 °C": {"r²SCAN": 6.7, "PBEsol": 6.7, "RPBE": 6.7, "spread": 0.0}, "400 °C": {"r²SCAN": 9.7, "PBEsol": 9.7, "RPBE": 9.7, "spread": 0.0}}, "in_r²SCAN": {"start's_distance_from_the_void_Å": 0.8, "at_the_start": {"neighbours": {"Si": {"count": 4, "shortest_Å": 2.58, "mean_Å": 2.73}, "Ti": {"count": 8, "shortest_Å": 2.76, "mean_Å": 2.95}}, "charge_e": -0.5, "volume_Å³": 21.2, "moment_μB": 0.0}, "host_atoms_displaced_over_1_Å_at_the_start": {"Si": 1}, "rise_in_the_cell's_pressure_on_insertion_GPa": 2.6, "estimated_change_at_a_relaxed_volume_eV": {"solution_energy": -0.24, "barrier": 0.01}, "at_the_top": {"neighbours": {"Si": {"count": 3, "shortest_Å": 2.6, "mean_Å": 2.66}, "Ti": {"count": 6, "shortest_Å": 2.7, "mean_Å": 2.9}}, "charge_e": -0.46, "volume_Å³": 22.1, "moment_μB": 0.0, "cell's_moment_μB": 0.4, "atoms_near": "Si 1.07 2.15 -0.99; Si 1.47 -2.04 -0.83; Ti -2.48 -1.01 0.36; Si -2.21 1.63 -0.03; Ti 2.75 0.48 0.01; Ti -1.36 0.82 -2.33; Ti 1.58 -1.58 1.75; Ti -0.42 0.44 2.88; Si -0.39 -2.93 0.24; Ti -0.71 -2.17 -2.34; Si -1.38 -1.88 2.41; Si 2.06 0.89 2.54; Ti 1.13 2.98 1.57"}, "moving_most_across_the_top": "Si, 2.6 Å from the guest", "at_the_end": {"neighbours": {"Si": {"count": 2, "shortest_Å": 2.69, "mean_Å": 2.72}, "Ti": {"count": 7, "shortest_Å": 2.75, "mean_Å": 2.95}}, "charge_e": null, "moment_μB": 0.0}, "jump_Å": 2.31, "neighbours_left_behind": 6, "other_atoms_that_moved_over_1_Å": ["Si 2.6", "Si 1.8", "Si 1.4"], "band": [[0.0, 0.0], [0.1, 0.04], [0.5, 0.24], [0.9, 0.39], [1.2, 0.31], [1.4, 0.18], [1.6, 0.1], [1.8, 0.02], [2.0, -0.08], [2.2, -0.39], [2.3, -0.51]], "other_bands'_tops_eV": ["0.39", "0.39", "1.13 (unfinished)", "1.20 (unfinished)", "1.85 (unfinished)"], "moved_with_spin": false, "rise_in_the_cell's_pressure_from_start_to_top_GPa": -0.04}}, {"cell": 3, "solution_energy_eV": {"r²SCAN": 1.06, "PBEsol": 0.85, "RPBE": 1.03}, "barrier_eV": {"r²SCAN": 2.15, "PBEsol": 2.18, "RPBE": 1.95}, "top_over_the_element_eV": {"r²SCAN": 3.21, "PBEsol": 3.03, "RPBE": 2.99}, "end_over_start_eV": {"r²SCAN": 1.94, "RPBE": 1.8}, "log10_of_the_hop's_rate_per_s": {"100 °C": {"r²SCAN": -16.1, "PBEsol": -16.6, "RPBE": -13.5, "spread": 3.1}, "400 °C": {"r²SCAN": -2.9, "PBEsol": -3.2, "RPBE": -1.5, "spread": 1.7}}, "in_r²SCAN": {"start's_distance_from_the_void_Å": 1.0, "at_the_start": {"neighbours": {"Si": {"count": 2, "shortest_Å": 2.68, "mean_Å": 2.71}, "Ti": {"count": 7, "shortest_Å": 2.64, "mean_Å": 2.84}}, "charge_e": -0.8, "volume_Å³": 23.3, "moment_μB": 0.0, "atoms_near": "Ti -1.34 -2.27 0.17; Si 1.69 1.36 -1.57; Ti 2.32 0.58 1.23; Si -0.75 -1.06 -2.43; Ti -0.67 0.06 2.68; Ti -0.03 2.78 -0.11; Ti -2.71 0.18 -0.84; Ti 1.70 -1.41 -1.88; Si 0.57 2.21 2.27; Ti 1.06 -2.27 2.05; Si -1.36 1.86 -2.42; Si -3.03 -0.80 1.55"}, "host_atoms_displaced_over_1_Å_at_the_start": {"Si": 6, "Ti": 4}, "rise_in_the_cell's_pressure_on_insertion_GPa": 2.01, "estimated_change_at_a_relaxed_volume_eV": {"solution_energy": -0.15, "barrier": -0.1}, "at_the_top": {"neighbours": {"Si": {"count": 4, "shortest_Å": 2.61, "mean_Å": 2.73}, "Ti": {"count": 6, "shortest_Å": 2.64, "mean_Å": 2.84}}, "charge_e": -0.61, "volume_Å³": 23.0, "moment_μB": 0.0, "atoms_near": "Si 1.69 0.99 1.72; Ti 0.62 -2.55 -0.33; Ti -1.05 1.70 1.82; Si -1.90 -1.83 -0.68; Ti -0.63 2.53 -0.98; Si 2.45 -1.17 0.67; Si -2.58 0.81 -0.73; Ti -0.32 -0.91 -2.66; Ti 0.79 -1.20 2.63; Ti 2.68 0.39 -1.41"}, "moving_most_across_the_top": "Si, 2.6 Å from the guest", "at_the_end": {"neighbours": {"Si": {"count": 4, "shortest_Å": 2.68, "mean_Å": 2.79}, "Ti": {"count": 6, "shortest_Å": 2.68, "mean_Å": 2.83}}, "charge_e": null, "moment_μB": 0.0}, "jump_Å": 2.5, "neighbours_left_behind": 4, "other_atoms_that_moved_over_1_Å": ["Si 2.2", "Ti 1.2"], "band": [[0.0, 0.0], [0.2, 0.41], [0.8, 1.04], [1.9, 1.37], [2.1, 1.52], [2.3, 2.21], [2.5, 1.99]], "other_bands'_tops_eV": ["2.41", "2.41 (unfinished)", "2.97 (unfinished)", "3.66 (unfinished)"], "moved_with_spin": false, "rise_in_the_cell's_pressure_from_start_to_top_GPa": 0.6}}], "run_times": ["a search for paths on the learned potential PET-MAD-S 1.6 (109 atoms): 6,619 s on 16 vCPUs (AMD EPYC).", "r²SCAN relaxations and elastic bands in our DFT code, for a guest in a void, 20 runs (109 atoms): 24 to 118 s each on one H100.", "searches for saddles and their ends with a learned potential, and not DFT, 10 runs (109 atoms): 34 to 141 s each on one shared H100.", "searches for lower electronic states, and single points in r²SCAN, PBEsol and RPBE, in our DFT code, 7 runs (108 to 109 atoms): 35 to 115 s each on one H100.", "a search for paths on the learned potential PET-MAD-S 1.6, 3 runs (109 atoms): 1,418 to 1,991 s each on 4 vCPUs (AMD EPYC, Intel Xeon).", "r²SCAN relaxation of an element's crystal in our DFT code (2 atoms): 33 s on 8 vCPUs (AMD EPYC).", "PBEsol relaxation of an element's crystal in our DFT code (2 atoms): 26 s on 8 vCPUs (AMD EPYC).", "RPBE relaxation of an element's crystal in our DFT code (2 atoms): 28 s on 8 vCPUs (AMD EPYC).", "searches for lower electronic states, and single points in r²SCAN, PBEsol and RPBE, in our DFT code, 2 runs (108 atoms): 31 to 33 s each on one H200."]}